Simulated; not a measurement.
{"formula": "VIrSn", "space_group": "F-43m", "property": "dielectric response", "method": {"name": "r²SCAN perturbation theory, at 0 K", "program": "dft", "known_error": "In our tests against measurements, in r²SCAN, electronic permittivities over 5, in transition metals' compounds, were typically 16% too high (12 crystals), and static ones over 40 were from 6 to 130% too high, the largest worst (8, mostly measured at room temperature)."}, "notes": ["In our tests on crystals that have gaps under 1.5 eV and no Pb or Bi, the electronic permittivity was up to 40% off.", "The indices and the reflectance, at normal incidence, hold well below the gap and above the vibrations, and the polarisability is by Clausius and Mossotti's relation.", "The listed frequencies are harmonic, at Γ and transverse, with each degenerate set given once. Stability away from Γ wasn't calculated.", "The static permittivity is for a cell that keeps its shape, so it leaves out any part from a piezoelectric strain.", "The values leave out spin–orbit coupling.", "The remaining notes are on the crystal's structure and ground state.", "In an intermetallic compound, boride, carbide or silicide of a transition metal, the gap in r²SCAN can be too wide as well as too narrow."], "caution": "Some of these results are doubtful; see the notes after them.", "values": {"static_permittivity": 44.1, "electronic_permittivity": 27.5, "ionic_permittivity": 16.5, "refractive_index": 5.25, "principal_refractive_indices": [5.248, 5.248, 5.248], "birefringence": 0.0, "reflectance_below_the_gap": 0.462, "electronic_polarisability_Å3_per_formula_unit": 11.9, "static_permittivity_tensor": [[44.1, 0, 0], [0, 44.1, 0], [0, 0, 44.1]], "electronic_permittivity_tensor": [[27.5, 0, 0], [0, 27.5, 0], [0, 0, 27.5]], "born_charges_e": [{"site": "V", "mean": 4.81}, {"site": "Ir", "mean": -6.69}, {"site": "Sn", "mean": 1.88}], "infrared_active_frequencies_cm-1": [195, 204], "permittivity_that_each_adds": [14.3, 2.29], "other_optical_frequencies_cm-1": [], "highest_polar_longitudinal_frequency_cm-1": 249}, "structure": {"cell": {"a": 6.05}, "sites": [["V", "4a", 0, 0, 0], ["Ir", "4c", 0.25, 0.25, 0.25], ["Sn", "4b", 0.5, 0.5, 0.5]], "relaxed_in": "r²SCAN", "starting_structure": "a calculated one from the Alexandria database"}, "ground_state": {"method": "r²SCAN", "program": "dft", "energy_above_hull_meV_per_atom": 40, "magnetic_order": "none"}, "notes_on_the_results": {"notes": ["The k-mesh may be coarse for the vibrations. It wasn't refined further, since a small error in their forces would change the static permittivity by under 4%.", "The least direct gap is only 1.25 eV in r²SCAN, whose gaps are usually too narrow, so the electronic permittivity and the figures that grow with it may be too large. In our tests r²SCAN's ε∞ was 7% above measurement in GaAs, but 29% in Cu₂O, whose band edge has d states.", "Of the 16.5 that the ions add to the mean permittivity, 14.3 comes from the vibration at 195 cm⁻¹ (kinetic energy 84% V and 14% Ir) and 2.29 from that at 204 cm⁻¹ (66% Sn and 33% Ir). The polar vibrations' mean frequency, weighted by what each adds and taken over inverse squares, is 196 cm⁻¹.", "The lowest optical vibration's kinetic energy is 84% V and 14% Ir, and the highest one's 66% Sn and 33% Ir."]}, "run_times": {"this_property": ["r²SCAN DFPT Γ-point phonons, permittivity and Born charges with their ground state (3 atoms, 432 k-points, further k-points of its own for the field's response): 33 s on 4 vCPUs (Intel Xeon)."]}}